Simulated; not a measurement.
{"formula": "BaSrBiInO6", "space_group": "P4_2/nnm", "property": "effective masses", "method": {"name": "r²SCAN without spin–orbit coupling or phonons, as the bare bands' conductivity masses, averaged over each edge's carriers at 300 K", "program": "The DFT code and BoltzTraP2 26.3.1"}, "notes": ["A carrier's mass is the harmonic mean over directions.", "The distance to the next band is the least at one k-point, among the states within 0.1 eV of the edge.", "The remaining notes are on the crystal's structure and ground state.", "The gap of an oxide of Zn, Cd, In or tetravalent Sn in r²SCAN is often half the real one."], "caution": "Some of these results are doubtful; see the notes after them.", "structure": {"origin_choice": 2, "cell": {"a": 8.419, "c": 8.307}, "sites": [["Ba", "4c", 0.25, 0.25, 0.25], ["Sr", "2a", 0.25, 0.75, 0.25], ["Sr", "2b", 0.75, 0.25, 0.25], ["Bi", "4e", 0, 0, 0.5], ["In", "4f", 0, 0, 0], ["O", "8m", 0.0377, 0.9623, 0.253], ["O", "16n", 0.0028, 0.7466, 0.9616]], "relaxed_in": "r²SCAN", "starting_structure": "a calculated one from the Materials Project"}, "values": {"electron_mass_mₑ": 0.35, "electron_masses_by_direction_mₑ": {"in the ab plane": 0.34, "along c": 0.36}, "electron_density_of_states_mass_mₑ": 0.34, "effective_density_of_conduction_states_at_300_K_per_cm3": 4.9e+18, "conduction_bottom_at": "Γ", "distance_to_the_next_conduction_band_eV": 2.33, "hole_mass_mₑ": 1.9, "hole_masses_by_direction_mₑ": {"in the ab plane": 1.6, "along c": 3.9}, "hole_density_of_states_mass_mₑ": 3.1, "effective_density_of_valence_states_at_300_K_per_cm3": 1.4e+20, "valence_top_at": "Γ", "distance_to_the_next_valence_band_eV": 0.0}, "ground_state": {"method": "r²SCAN", "program": "dft", "energy_above_hull_meV_per_atom": 13, "magnetic_order": "none"}, "notes_on_the_results": {"notes": ["The gap of these bands, 0.96 eV, is well under HSE06's with spin–orbit coupling, 1.70, so their edges may be other states than the real ones, or have other shapes.", "The remaining notes are on the crystal's structure and ground state.", "The crystal's relaxation began in space group Pnnn with 40 atoms in the primitive cell, and ended within 0.03 Å of the higher symmetry of space group P4_2/nnm.", "Learned potentials relaxed some other structures of this formula and put them higher, and DFT didn't calculate them, so one may still be lower."], "on_the_method": {"known_error": "These bands' gap is far from HSE06's, which our tests don't cover, and a light band's mass can then be off by a factor of two or more."}}, "run_times": {"this_property": ["r²SCAN single point with band energies, 6 runs (40 atoms, 36 k-points): from 20 s (bands at 26 k-points) to 2.0 min (bands at 236 k-points) on 16 vCPUs (AMD EPYC), summing to 6.8 min.", "BoltzTraP2, band interpolation and Boltzmann transport (40 atoms, 14 bands, 437 irreducible k-points): 12 s on 4 vCPUs (AMD EPYC).", "Together these used 1.8 vCPU-hours."]}}